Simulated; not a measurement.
{"formula": "CsCo2Cl7", "space_group": "P2_1/m", "property": "altermagnetism and spin splitting", "method": {"name": "r²SCAN+U+rVV10 (U = 2.3 eV on Co)", "program": "dft", "known_error": "Its classing of a given order agreed with a second analysis for all 137 antiferromagnets in our tests, so it is as sure as the calculated order and structure."}, "notes": ["The remaining notes are on the crystal's structure and ground state.", "In our tests on five chlorides and bromides, the gap in r²SCAN with a U was up to 1.5 eV too narrow.", "r²SCAN+U+rVV10 can choose the wrong magnetic order, or give one to a crystal that really has none."], "values": {"is_altermagnet": false, "largest_spin_moment_within_a_sphere_μB": 2.92, "best_other_order_less_best_altermagnet_meV_per_magnetic_atom": -16}, "structure": {"cell": {"a": 6.195, "b": 11.429, "c": 7.077, "beta": 91.45}, "sites": [["Cs", "2e", 0.0624, 0.25, 0.3593], ["Co", "4f", 0.4061, 0.1107, 0.8543], ["Cl", "2e", 0.1098, 0.25, 0.863], ["Cl", "2e", 0.5658, 0.25, 0.6402], ["Cl", "2e", 0.5518, 0.25, 0.089], ["Cl", "4f", 0.2572, 0.0057, 0.6282], ["Cl", "4f", 0.2706, 0.502, 0.1075]], "relaxed_in": "r²SCAN+U+rVV10 (U = 2.3 eV on Co)", "starting_structure": "a calculated one from the Open Quantum Materials Database"}, "ground_state": {"method": "r²SCAN+U+rVV10", "program": "dft", "energy_above_hull_meV_per_atom": 86, "magnetic_order": "antiferromagnetic"}, "notes_on_the_results": {"notes": ["In the calculated order, spins are parallel out to 3.45 Å, and opposed in all of the Co–Co pairs at 5.76 Å and in all at 6.04 Å. The real crystal's pattern can be another.", "It isn't an altermagnet, since a translation takes one spin's atoms to the other's, which makes the two spins' bands the same at every k-point. Of the orders that were searched, the best altermagnet lies 16 meV per Co higher. That compares the best order of each sort on the structure and k-points of the search's rougher runs, and so leaves out what each gains by relaxing."]}}